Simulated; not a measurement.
{"formula": "V6Mn5Si", "space_group": "Immm", "property": "magnetic ground state among collinear orders", "method": {"name": "r²SCAN", "program": "dft", "known_error": "On metals of V to Ni other than oxides and halides in our tests, it told rightly whether a magnet has a net moment or is an antiferromagnet in 82 of 96, made strong magnets' net moments 14% too large on average, and gave moments to 13 of 22 that have no magnetic order. Its competing phases and elements may have used any of our builds. Put on one zero, their energies agreed within 0.13 meV per atom in nine of ten, but about one magnetic run in fifty ended in another state."}, "notes": ["The moments are spins alone, and a site's is that within a sphere whose radius is about 0.4 of its atom's shortest bond.", "A label such as V1 counts that element's sites, in the structure's order.", "The polarisation is averaged over about 0.1 eV.", "Moments that are too large can reverse the polarisation's sign, as they do in iron.", "In our tests r²SCAN made most magnetic metals' net moments too large, a few by over half. A weak moment can be several times too large, and even a large one may not be real.", "r²SCAN's large moments on V made several metals' volumes over 5% too large in our tests."], "caution": "Some of these results are doubtful; see the notes after them.", "structure": {"cell": {"a": 4.211, "b": 5.979, "c": 12.678}, "sites": [["V", "4g", 0, 0.2458, 0], ["V", "8l", 0, 0.2514, 0.3323], ["Mn", "2b", 0, 0.5, 0.5], ["Mn", "4i", 0, 0, 0.1677], ["Mn", "4j", 0.5, 0, 0.3363], ["Si", "2c", 0.5, 0.5, 0]], "relaxed_in": "r²SCAN", "starting_structure": "a calculated one from the Alexandria database"}, "values": {"magnetic_order": "ferrimagnetic", "kind_of_order_is_decided_in_this_method": true, "net_moment_μB_per_formula_unit": 0.66, "magnetisation_T": 0.048, "site_moments_μB": {"V1": 1.93, "V2": 1.97, "Mn1": -2.7, "Mn2": -2.74, "Mn3": -2.72, "Si": -0.04}, "spin_polarisation_at_fermi_level_percent": 16, "list_of_orders": [{"order": "the ground state's order (spins opposed in all of the Mn1–V1 pairs at 2.57 Å and all of the Mn2–V2 pairs at 2.58 Å)", "energy_meV_per_magnetic_atom": 0}, {"order": "spins opposed in all of the Mn1–V1 pairs at 2.57 Å and 2/3 of the Mn2–V2 pairs at 2.58 Å (1.4 to 1.8 μB on V)", "energy_meV_per_magnetic_atom": 155}, {"order": "no moments", "energy_meV_per_magnetic_atom": 245}]}, "ground_state": {"method": "r²SCAN", "program": "dft", "energy_above_hull_meV_per_atom": 55}, "notes_on_the_results": {"notes": ["By their coarse meshes of k-points, the list's energies can be several meV off.", "Spins are opposed in all of the Mn1–V1 pairs at 2.57 Å and in all of the Mn3–V1 pairs at 2.57 Å.", "This is the lowest state found from 81 collinear starts. The list's distances and energies, per V or Mn atom, are from rougher runs with fewer k-points, on the structure relaxed from parallel spins. Some spins of a parallel start turned over by themselves, so there is no relaxed parallel state to compare with."]}}